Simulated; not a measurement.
{"formula": "GdScSb", "space_group": "P4/nmm", "property": "electric field gradients and quadrupole couplings", "method": {"name": "r²SCAN+rVV10", "program": "dft", "known_error": "In our tests on 74 crystals, none a known magnet or with a U, 83 quadrupole couplings lay typically 10% from the measured ones, but small ones can be far off, and in four salts with nearly degenerate d orbitals Fe's Mössbauer splittings were mostly 1.6 to 3 times too large."}, "notes": ["The gradients are for atoms at rest. Vzz is the tensor's principal value of largest size. A coupling is the size of eQVzz/h, for the isotope's tabulated quadrupole moment Q (Stone, IAEA, INDC(NDS)-0833, 2021).", "Spin–orbit coupling is left out, which can move the gradients at and beside Gd and Sb. In our tests it moved some heavy elements' by next to nothing, and Bi's in Bi₂Se₃ by over half.", "The gradient at Gd is less sure than the known error says: in our tests on three metals, Gd's was 0.4 to 1.6 times the measured one.", "The remaining notes are on the crystal's structure and ground state.", "r²SCAN+rVV10 can give a metal moments that are too large, or that the real one lacks, and can choose the wrong order."], "caution": "Some of these results are doubtful; see the notes after them.", "values": {"sites": {"Gd": {"Vzz_1e21_V_per_m2": -8.88, "asymmetry": 0.0, "isotope": "155Gd", "quadrupole_coupling_size_MHz": 273, "highest_NQR_line_MHz": 136}, "Sc": {"Vzz_1e21_V_per_m2": 0.09, "asymmetry": 0.43, "isotope": "45Sc", "quadrupole_coupling_size_MHz": 0.479, "highest_NQR_line_MHz": 0.101}, "Sb": {"Vzz_1e21_V_per_m2": 3.7, "asymmetry": 0.0, "Vzz_axis": "along c (towards a neighbouring Gd)", "isotope": "121Sb", "quadrupole_coupling_size_MHz": 48.6, "highest_NQR_line_MHz": 14.6}}}, "structure": {"origin_choice": 2, "cell": {"a": 4.328, "c": 8.3}, "sites": [["Gd", "2c", 0.25, 0.25, 0.3543], ["Sc", "2a", 0.75, 0.25, 0], ["Sb", "2c", 0.25, 0.25, 0.7441]], "relaxed_in": "r²SCAN+rVV10", "starting_structure": "a calculated one from the Open Quantum Materials Database"}, "ground_state": {"method": "r²SCAN+rVV10", "program": "dft", "energy_above_hull_meV_per_atom": 0, "magnetic_order": "ferrimagnetic"}, "notes_on_the_results": {"notes": ["By Löwdin's projections, Sb's p orbital along the axis of Vzz holds 1.32 electrons, and the two across it 1.31 each on average. These counts move charge from anions to cations, so they compare only between sites with like neighbours, and to about 0.03 electron. In our tests an imbalance of under 0.2 electron followed the gradient poorly.", "At Gd and Sc, a coarser mesh of k-points may change the gradient by up to a quarter, or by 0.04 × 10²¹ V/m² where it is small.", "The gradients are those of the magnetic state, whose order, uneven filling of the orbitals or slight distortion can give a site a gradient or an asymmetry that the structure's symmetry forbids. Where it makes a site's atoms differ, the largest is given. Vzz runs from +3.53 to +3.70 at Sb and from −8.88 to −8.33 at Gd. An NQR line leaves out the hyperfine field of that order, which would split it.", "The remaining notes are on the crystal's structure and ground state.", "Learned potentials relaxed some other structures of this formula and put them higher, and DFT didn't calculate them, so one may still be lower."]}, "run_times": {"this_property": ["r²SCAN+rVV10 single point with electric field gradients, 2 runs (12 atoms, spin-polarised): 48 s (288 k-points) and 75 s (676 k-points) on 16 vCPUs (AMD EPYC).", "r²SCAN+rVV10 single point (12 atoms, 288 k-points, spin-polarised): 70 s on 16 vCPUs (AMD EPYC).", "Together these used 51 vCPU-minutes."]}}